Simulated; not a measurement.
{"formula": "Cs2UOBr5", "space_group": "I4mm", "property": "relaxed structure and formation energy", "method": {"name": "r²SCAN+U (U = 1 eV on uranium)", "program": "dft", "known_error": "On oxides and halides of Ce and uranium in our tests, it missed measured formation enthalpies by 0.04 eV per atom on average."}, "notes": ["A learned potential took the relaxation's first steps, and DFT finished it. No distortion of lower symmetry was looked for, except any that an order of spins or orbitals brings, so the crystal may be unstable against one.", "The values with spin–orbit coupling rest on a further run, with no atom moved and the spins started along c. All the others leave it out.", "The hull is built from a list of measured and predicted phases of these elements, in the same method. Most of those were relaxed by a learned potential and then loosely by DFT, which in a few left the potential's cell as it was.", "The energies of the metals with a U, and of O₂, F₂ and Cl₂, each have a shift that is fitted to measured formation enthalpies.", "A label such as Br1 counts that element's sites, in the structure's order.", "Our list of phases has no other structure of this formula, so none was compared.", "The moments on uranium are the spins alone, without the orbital moment, which opposes the spin and is usually as large or larger. The real moments on uranium, and their order, may be quite different, or they may vanish.", "Uranium has no stable isotope, so this crystal is radioactive.", "Its gap is called direct or indirect in the zone of the magnetic cell, which is twice as large as the crystal's primitive cell and folds its bands.", "The formation energy isn't corrected for spin–orbit coupling.", "In our tests on UO₂, CeO₂ and CeF₃, the gap in r²SCAN+U was about 1 to 3 eV too narrow (against the measured gaps in Chen and Kaltsoyannis, J. Phys. Chem. C 126, 11426, 2022; Lukens et al., Chemical Science, 2023; and Itoh et al., Journal of Luminescence, 2009).", "With spin–orbit coupling a gap in r²SCAN+U is usually too narrow, so it needn't be nearer the real one than the gap without.", "r²SCAN+U can choose the wrong magnetic order, or give one to a crystal that really has none."], "caution": "Some of these results are doubtful; see the notes after them.", "values": {"formation_energy_eV_per_atom": -2.058, "energy_above_hull_meV_per_atom": 27, "band_gap_eV": 2.22, "gap_is_direct": true, "least_direct_gap_eV": 2.22, "density_g_per_cm3": 4.51, "volume_Å3_per_atom": 37.59, "magnetic_order": "antiferromagnetic", "kind_of_order_is_decided_in_this_method": false, "net_moment_μB_per_formula_unit": 0.0, "band_gap_with_spin_orbit_eV": 1.84, "dimensions_of_bonding": 3, "is_polar": true, "nearest_neighbours_Å": {"U–O": 1.8, "U–Br": 2.74, "Cs–Br": 3.87}, "neighbours": {"Cs": "10 Br (4 at 3.87, 4 at 3.88 and 2 at 3.99 Å)", "U": "1 O at 1.80 Å and 5 Br (1 at 2.74 and 4 at 2.81 Å) [UOBr₅ octahedron, uneven bonds]", "O": "1 U at 1.80 Å", "Br1": "1 U at 2.74 Å and 4 Cs at 3.99 Å", "Br2": "1 U at 2.81 Å and 4 Cs (2 at 3.87 and 2 at 3.88 Å)"}, "shortest_distances_of_other_pairs_Å": {"Cs–O": 4.06}, "lowest_mixture_of_other_formulas": [{"formula": "Cs2UBr6", "space_group": "I4/mmm", "share_of_atoms": 0.5, "formation_energy_eV_per_atom": -1.912, "structure_is_from": "the Materials Project"}, {"formula": "Cs2UO2Br4", "space_group": "P2_1/c", "share_of_atoms": 0.5, "formation_energy_eV_per_atom": -2.259, "structure_is_from": "the Materials Project"}], "energy_above_that_mixture_meV_per_atom": 27}, "structure": {"cell": {"a": 7.978, "c": 10.63}, "sites": [["Cs", "4b", 0, 0.5, 0], ["U", "2a", 0, 0, 0.24], ["O", "2a", 0, 0, 0.0704], ["Br", "2a", 0, 0, 0.498], ["Br", "8c", 0.249, 0.249, 0.2497]], "relaxed_in": "r²SCAN+U (U = 1 eV on uranium)", "before_relaxation": {"source": "a calculated one from the Alexandria database", "space_group": "I4mm", "cell": {"a": 8.111, "c": 10.903}, "sites": [["Cs", "4b", 0, 0.5, 0], ["U", "2a", 0, 0, 0.2418], ["O", "2a", 0, 0, 0.0739], ["Br", "2a", 0, 0, 0.495], ["Br", "8c", 0.2451, 0.2451, 0.2498]]}}, "notes_on_the_results": {"notes": ["The formation energy is relative to bcc Cs, uranium's fitted energy, O₂'s fitted energy and solid Br₂.", "The magnetic order is undecided, since the lowest states are too close to rank with confidence. The spins lie 7.8 Å or more apart and hardly couple, so they would be paramagnetic at all but the lowest temperatures.", "The gap depends on the order: in r²SCAN+U and on the same k-points, another state, with a net moment of 1.0 μB per formula unit, has a gap that is 0.06 eV narrower.", "Occupations of the f shells' natural orbitals, out of 1 for each spin, with U = 1 eV on uranium: U, majority 1.00, 0.40, 0.19 × 2, 0.08 × 2, 0.04 and minority 0.30, 0.15 × 2, 0.07 × 2, 0.04, 0.00. These 5f orbitals are found without spin–orbit coupling, which would mix them, so the real states are combinations of them.", "The electrons with a U may settle in several states, and this is the lowest that a search found in this cell."]}, "run_times": {"relaxation_and_ground_state": ["The learned potential PET-OMat, first guess at the structure, which DFT may not use (9 atoms): 8 s on 4 vCPUs (AMD EPYC).", "r²SCAN+U single point, 9 runs: from 11 s (9 atoms, 3×3×3 k-mesh, light settings) to 31 s (18 atoms, 8 k-points, spin-polarised, light settings) on 4 vCPUs, summing to 2.8 min.", "r²SCAN+U search for the lowest filling of the orbitals, 2 runs (spin-polarised, light settings): 10 s (9 atoms, 2×2×2 k-mesh) and 14 s (18 atoms, 4 k-points) on 4 vCPUs (Intel Xeon).", "r²SCAN+U relaxation (9 atoms, 3×3×3 k-mesh, spin-polarised, 9 steps): 1.7 min on 4 vCPUs (Intel Xeon).", "r²SCAN+U relaxation, 3 runs (spin-polarised, 2 steps): from 27 s (9 atoms, 5×5×5 k-mesh) to 34 s (9 atoms, 128 k-points) on 16 vCPUs, summing to 95 s.", "r²SCAN+U single point with band energies, 3 runs (18 atoms, spin-polarised): from 14 s (8 k-points, bands at 9 k-points) to 44 s (64 k-points, bands at 40 k-points) on 16 vCPUs (AMD EPYC), summing to 96 s.", "r²SCAN+U+SOC single point with band energies, 2 runs (18 atoms, 8 k-points): 65 s (bands at 9 k-points) and 14 min (with a search for the band edges over many further k-points) on 16 vCPUs.", "Together these used 5.3 vCPU-hours."]}}